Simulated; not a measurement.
{"fragment": "Ti(C6H6)2", "formula": "TiC12H12", "covered_by": "C6H6*, 3 in the cell, or 1.7 a nm²", "abbreviations": {"C6H6": "benzene, C6H6"}, "face": "C54-TiSi₂(111)", "about": "Part of a network of reactions for the thermal atomic layer deposition of TiSi2 on itself. The slab was cut from the crystal at rev-vdW-DF2's lattice (a = 4.805, b = 8.267, c = 8.541 Å), and is 6.9 Å thick, with its lowest 42% of atoms held and Si outermost. In rev-vdW-DF2 it had the lowest surface energy of 26 endings of 9 low-index faces that aren't polar, each in its smallest cell, at chemical potentials midway between those of the film's equilibria with its two neighbouring solids. In rev-vdW-DF2's tests of this slab with Cl, CO and an adatom, a finer k-mesh than the energies' moved an energy of adsorption by up to 0.01 eV (1.1%), a wider cell (where the site was the same) by 0.006 eV (0.5%), and more held layers by 0.04 eV (3.5%), where the percentages are of those energies' mean size. The film is taken to be this form of the crystal, though it may grow in another, or be amorphous.", "method": "Plane-wave PAW DFT in our DFT code. rev-vdW-DF2 made the structures and vibrations, from starts that learned potentials proposed, and r²SCAN+rVV10, optB88-vdW and RPBE are single points on those structures. optB88-vdW is close kin to rev-vdW-DF2, so their agreement shows little. RPBE has no dispersion, so it binds large fragments too weakly, to the slab and to each other. A star marks what is adsorbed. Energies are electronic, with no zero-point energy unless they say so. PET-MAD ran with D3 dispersion. The slab is Ti32Si64, with its lowest 40 atoms held, in a cell of 1.82 nm² by 27.5 Å, with a dipole correction. Its k-mesh is 2×2 shifted for structures and 2×2 shifted for energies, which are extrapolated from a Gaussian smearing of 0.2 eV. Each energy had a search for lower electronic states. rev-vdW-DF2's also tested for a magnet, and the other methods have spin only where it found one. In a bond or a structure the slab's atoms are marked (s) and the layer's (l), and z is from the slab's highest atom under the layer alone. Atoms count as bonded within 1.22 times the sum of their covalent radii plus 0.1 Å, and hollows of different stacking aren't told apart. Wavenumbers are with the slab held still, so by the reduced mass the stretch of a bond to one of its atoms is too low, by up to about half where that atom is much the lighter. The layer is held still too, so the stretch of a heavy atom's bond to one of its light atoms can be several times too low. The layer's copies are spectators, and whatever the equation names is added to them. Every structure has that same count, which stay whole on the slab but are arranged anew, and its energy is taken against the layer alone, as its own search arranged it, which needn't be the lowest way. What is added can squeeze the spectators into the rest of a small cell, which can cost more than on a wide face at this coverage. Only a metal atom that is added, bare or in a complex, may bond to spectators, and not if one of its ligands is their like. Any other bond to one counts as another species, and so as another step. Whether such a layer would form, or last at a process's temperature, isn't tested here.", "the_layer_alone_in_rev-vdW-DF2": {"copies_by_their_bonds": {"no bond to the slab": 3}}, "known_errors": ["Against 9 binding energies of H, O and small molecules on Ru, Rh and Ir, derived from measurements, the mean absolute error was 0.33 eV (29% of the mean size) in rev-vdW-DF2, 0.49 (43%) in r²SCAN+rVV10, 0.33 (29%) in optB88-vdW and 0.29 (25%) in RPBE. In rev-vdW-DF2, all of them were too strong. RPBE's error is mostly that of NH₃ and two alkanes, which it binds too weakly or not at all. In rev-vdW-DF2, 7 differences between them of over 0.2 eV (0.61 on average) were 25% off, and 100% had the right sign. So rev-vdW-DF2 missed our pass mark (0.2 eV and 25%, with differences under 50% off and 85% right in sign). Trends between faces are barely tested. No measured case had a halogen, a precursor or a large ligand, or was on Mo or a compound.", "In all 26 whole reactions that were checked against tabulated enthalpies (of metal halides, carbonyls and RuO₄), all four methods put the way from the gaseous precursor to the film too far uphill, by a mean 1.6 to 1.9 eV a molecule (47% to 57% of the mean size). Their spread doesn't show this error, and how it's shared among the steps is unknown.", "That check is of clean faces. Among spectators only two values were checked, water's binding among O on Ru and CO's barrier to burning among O on Rh (with 0.44 of a layer, against the measured 0.5), and the mean absolute error was 0.18 eV (20% of the mean size) in rev-vdW-DF2, 0.33 (37%) in r²SCAN+rVV10, 0.18 (21%) in optB88-vdW and 0.27 (30%) in RPBE. These are too few for a pass.", "A lower arrangement may exist. A fragment that is no step's reactant has seldom had such a start.", "Of 161 random states and tops on covered faces, a search twice as long from another seed found one lower by over 0.1 eV for 29 (18%), by 1.12 eV at most, and only a higher one for 25. It found one for 1 of the 2 that had none.", "In 14 random cases with no spin in the narrower cells, VASP's r²SCAN+rVV10 gave the saddles' heights over their two ends within 0.008 eV of this program's on average (1.0% of their mean size), and 0.04 eV at worst."], "search": "The learned potential PET-MAD relaxed 56 starts, and then 32 changes to the lowest. The starts brought the free molecule down onto the layer or into a hole in it, or took its poses from the clean face, so a lower form may lie behind a barrier. Some were set aside, as a spectator rose out of contact with the slab (2 starts). Another learned potential relaxed the lowest again. DFT relaxed 5 of the proposed structures.", "reaction": "Ti(C6H6)2(g) → Ti(C6H6)2*", "its_energy_eV": {"covered": {"rev-vdW-DF2": -1.25, "r²SCAN+rVV10": -1.22, "optB88-vdW": -1.48, "RPBE": 0.35, "range": "1.83 eV, 170% of their mean size (0.26 eV without RPBE)", "signs": "differ, but only by RPBE's"}, "clean": {"rev-vdW-DF2": -1.06, "r²SCAN+rVV10": -1.16, "optB88-vdW": -1.16, "RPBE": 0.24}}, "rise_from_the_clean_face_eV": {"rev-vdW-DF2": -0.2, "r²SCAN+rVV10": -0.06, "optB88-vdW": -0.32, "RPBE": 0.11, "range": "0.43 eV, 249% of their mean size (0.26 eV without RPBE)", "signs": "differ, but only by RPBE's"}, "in_rev-vdW-DF2": {"bonded": "Ti to 1 Si", "bonded_on_the_clean_face": "Ti to 1 Si", "bonds_to_the_slab_Å": {"Ti1–Si(s)": [2.91]}, "own_bonds_Å": {"Ti1–C2": 2.35, "Ti1–C4": 2.31, "C2–C4": 1.41, "Ti1–C6": 2.32, "C4–C6": 1.42, "Ti1–C8": 2.31, "C6–C8": 1.42, "Ti1–C10": 2.34, "C8–C10": 1.41, "Ti1–C12": 2.36, "C2–C12": 1.41, "C10–C12": 1.42, "Ti1–C14": 2.35, "Ti1–C16": 2.31, "C14–C16": 1.41, "Ti1–C18": 2.31, "C16–C18": 1.42, "Ti1–C20": 2.31, "C18–C20": 1.42, "Ti1–C22": 2.34, "C20–C22": 1.41, "Ti1–C24": 2.35, "C14–C24": 1.42, "C22–C24": 1.42}, "bader_charge_e": 0.3, "bader_charges_e": {"Ti1": 1.38, "C2": -0.14, "C4": -0.13, "C6": -0.12, "C8": -0.13, "C10": -0.14, "C12": -0.15, "C14": -0.14, "C16": -0.13, "C18": -0.12, "C20": -0.13, "C22": -0.14, "C24": -0.16}, "work_function_eV": {"the_layer_alone": 4.35, "with_it": 3.79}, "wavenumbers_cm-1": "36 49 53 65 66 76 111 116 190 237 276 283 319 368 369 384 388 408 418 585 588 591 601 604 616 725 733 782 790 811 821 836 851 874 878 905 908 956 959 980 982 997 1001 1001 1009 1108 1110 1115 1117 1118 1131 1305 1307 1370 1372 1410 1412 1423 1423 1440 1451 1453 1472 3056 3062 3070 3081 3083 3085 3098 3102 3106 3110 3122 3132", "to_the_nearest_spectators_Å": ["H17–H(l) 2.55", "H15–H(l) 2.68", "C10–H(l) 2.86"], "structure_Å": "Ti1 0.00 0.00 3.04; C2 0.93 2.16 2.92; H3 1.86 2.45 2.42; C4 0.92 1.73 4.27; H5 1.85 1.71 4.85; C6 -0.31 1.37 4.88; H7 -0.32 1.08 5.93; C8 -1.52 1.35 4.14; H9 -2.45 1.04 4.62; C10 -1.51 1.77 2.79; H11 -2.43 1.79 2.19; C12 -0.29 2.19 2.21; H13 -0.28 2.51 1.17; C14 -0.91 -2.16 2.83; H15 -1.80 -2.46 2.27; C16 -0.99 -1.75 4.18; H17 -1.95 -1.74 4.71; C18 0.20 -1.39 4.87; H19 0.14 -1.11 5.93; C20 1.46 -1.35 4.21; H21 2.35 -1.05 4.75; C22 1.54 -1.76 2.86; H23 2.49 -1.75 2.32; C24 0.36 -2.17 2.19; H25 0.42 -2.50 1.15; Si(s) -0.57 -0.15 0.18; H(l) -3.80 -0.75 3.26; H(l) -3.03 -4.52 3.46; H(l) -2.97 4.18 3.31"}, "notes": ["Ti(C6H6)2* is bound differently on the clean face (Ti to 1 Si), so the two faces' values are of unlike states."], "run_times": ["a search for a fragment's layers with the learned potential PET-MAD (192 atoms): 5,663 s on 16 vCPUs (AMD EPYC).", "anneals by molecular dynamics, and relaxations with a learned potential, and not DFT (132 atoms): 143 s on one shared H100.", "relaxations with a learned potential, and not DFT, 2 runs (132 to 157 atoms): 3 s each on one shared H100.", "rev-vdW-DF2 relaxation of a slab in our DFT code, 9 runs (132 to 157 atoms): 192 to 849 s each on 16 vCPUs (AMD EPYC, Intel Xeon).", "rev-vdW-DF2 single point on a slab in our DFT code, with a search for lower electronic states, 4 runs (132 to 157 atoms): 64 to 359 s each on 16 vCPUs (AMD EPYC, Intel Xeon).", "a search for a fragment's poses with the learned potential PET-MAD (121 atoms): 1,454 s on 16 vCPUs (AMD EPYC).", "a search for a fragment's poses among spectators with the learned potential PET-MAD (157 atoms): 912 s on 16 vCPUs (Intel Xeon).", "r²SCAN+rVV10 single point on a slab in our DFT code, with a search for lower electronic states, 2 runs (132 to 157 atoms): 120 to 152 s each on 16 vCPUs (AMD EPYC).", "optB88-vdW single point on a slab in our DFT code, with a search for lower electronic states, 2 runs (132 to 157 atoms): 55 to 104 s each on 16 vCPUs (AMD EPYC, Intel Xeon).", "RPBE single point on a slab in our DFT code, with a search for lower electronic states, 2 runs (132 to 157 atoms): 34 to 74 s each on 16 vCPUs (AMD EPYC, Intel Xeon).", "rev-vdW-DF2 force constants of an adsorbate by finite differences in our DFT code, 5 runs (157 atoms): 990 to 1,557 s each on 16 vCPUs (AMD EPYC, Intel Xeon)."]}